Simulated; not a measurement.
{"film": "amorphous In–Ga–Zn oxide (In:Ga:Zn = 1:1:4)", "defect": "one added H", "method": "Plane-wave PAW DFT in VASP 6.6.1, with the potentials In_d, Ga_d_GW, Zn, O and H, at 450 eV, in a periodic amorphous cell of about 72 metal atoms, made self-consistent at the one k-point (¼, ¼, ¼). Each run begins with a rough one in PBEsol, which in a charged cell gives a BRMIX warning, as it starts from neutral atoms. Every run is a single point at a structure that r²SCAN relaxed in our DFT code, in a cell that a learned potential had quenched. A defect's structure is a minimum from a search about one site. It needn't be the lowest there, nor its charge the stable one. The cell has one defect for about 100 O, and a uniform background cancels any charge. Its O are matched to the perfect film's by the least movement, which also names any vacant site, and a distance from the defect is from the nearest of that site and its H. r²SCAN and LAK are meta-GGAs, and HSE06 is a screened hybrid. A shift is a core electron's binding energy, as XPS sees it, less its element's mean in the perfect cell. An initial-state shift has no hole, and is that of the depth of r²SCAN's 1s level, for the metals too. A shift with the hole comes from the cost in total energy of taking an electron from one atom's O 1s, In 3d, Ga 2p or Zn 2p shell and out of the cell, while the valence electrons relax, without spin, and the atoms and the other core electrons are held. That cost less the 1s level's depth is set against its mean over eight O, or two atoms of that metal, drawn at random from the perfect cell, and the difference is added to the initial-state shift. A defect's cell is aligned with the perfect one on the levels of the half of the atoms that lie furthest from the defect. The atoms described are any hydroxyl's O, the nearest metal to any H on metal and, where electrons are trapped, the nearby metal or pair of metals whose spheres gain most s electrons in r²SCAN. Beside an H, those must also match the metals that hold the electrons in our DFT code. If that leaves no O or no metal, the most changed one is added, which is that within 4 Å whose 1s level the defect moves most, up or down. In, Ga and Zn count as bonded to O within 2.65, 2.35 and 2.5 Å, and to H within 2.45, 2.2 and 2.25, and H to O within 1.3.", "film's_making": "The film is modelled by 6 cubic, periodic and stoichiometric cells of 156 atoms, with no surface and no hydrogen of their own. A learned potential cooled each from a melt, at 10 K/ps from 1,900 to 700 K, at no pressure. 2 more of this film's cells were dropped for beginning to crystallise. r²SCAN relaxed the cells to zero pressure, though a cube keeps a shear stress of about 1 GPa, and aged them: it put a vacancy (neutral, and +2) or a proton at each O, or a hydride beside each metal atom, relaxed, undid that and relaxed again, and kept any form that was over 0.04 eV lower with no O–O or metal–metal bond. A wider search can still find lower ones. A sputtered or ALD film isn't made so, and its structure may differ.", "known_errors": "An initial-state shift can have the wrong sign beside a defect: in our first 450 or so defects, r²SCAN's hole added 0.4 to 1.0 eV at a hydroxyl, and took 0.3 to 1.0 eV from a metal with trapped electrons, 0.2 ± 0.1 from a hydride's metal and 0.1 ± 0.2 from an O beside a vacancy. Beside a charged defect that was alone, with no free carriers, the shifts would be roughly 0.2 eV higher for each positive charge and lower for each negative one, which can be 100% of them, and that isn't added. The few drawn atoms leave the zero of the shifts with a hole unsure by about 0.04 eV, or 8% of a shift of 0.5 eV. In five defects' cells, a cutoff of 600 eV or four k-points moved r²SCAN's shifts by at most 0.01 eV, or 2% of their mean size. Between gases, such shifts were within about 5% of those of PySCF with all electrons, though each metal had only two or three gases. No larger cell was tried, and no second code has repeated a film.", "lab_check": "Against hydroxyls' measured O 1s shifts in eight crystalline hydroxides and oxyhydroxides, r²SCAN's were 14% (0.16 eV) off on average, mostly too small, which passes our bar of 25%. LAK's and HSE06's were 12% off. In amorphous InGaZnO₄, ZnGa₂O₄ and ZnAl₂O₄, seven separations of O 1s from a metal's line, less the same in that metal's own oxide, were 92% (0.23 eV) off in r²SCAN, which misses that bar, though the sources themselves scatter by 0.1 to 0.3 eV. The shifts of metal–metal bonds in GaSe and InSe had the right sign and were 33% too small, but are too few for a test. No shift at a vacancy or a hydride was checked.", "series": "XPS shifts: added H atoms in amorphous In–Ga–Zn oxide (In:Ga:Zn = 1:1:4)", "cell": {"name": "cell 2, site 98", "atoms_with_no_defect": "In12 Ga12 Zn48 O84", "side_Å": 12.43, "film's_density_g/cm³": 5.7}, "charge": "−1", "hydrogen_is": "H on metal", "atoms_within_4_Å_of_the_defect_or_described_below,_by_their_numbers_in_this_cell,_xyz_in_Å": "H 156: 0.00 0.00 0.00; Zn 63: 1.09 -1.05 0.77; In 8: -0.70 1.36 -1.14; O 83: 1.03 0.18 2.28; Zn 36: 1.48 1.71 1.10; O 108: -1.98 -0.32 -1.80; O 80: 0.70 -2.54 -0.55; O 92: -2.38 1.60 0.18; In 1: -1.17 -2.21 -1.49; O 142: 0.68 0.94 -2.69; O 138: 0.30 3.00 0.15; O 86: 2.61 1.65 -0.54; Zn 41: -0.61 -0.55 3.07; O 75: 3.02 -1.23 0.48; O 98: -2.16 -2.61 0.43; Zn 65: 2.58 -2.12 -1.19; Ga 17: -2.56 1.47 1.99; Zn 31: -3.60 0.13 -0.81; Zn 64: 1.18 -0.78 -3.47; O 132: -2.59 -0.21 2.77; Zn 26: 3.93 0.40 0.00; O 131: -0.93 -2.46 2.98; O 125: -0.45 -1.92 -3.47", "about_this_form": ["This form came from a search for H on metal, which usually isn't the lowest at this charge: in r²SCAN a hydroxyl beside a metal–metal bond is often lower."], "atoms": [{"line": "O 1s of atom 86", "is": "the most changed O within 4 Å", "neighbours_(and_how_many_O_each_metal_has)": "Zn at 1.90 Å (4 O), Zn at 1.99 Å (4 O), In at 2.16 Å (6 O)", "from_the_defect_Å": 3.13, "in_the_perfect_film": "Zn at 1.97 Å (4 O), Zn at 2.06 Å (4 O), Zn at 2.13 Å (4 O), In at 2.19 Å (6 O)", "moved_from_there_Å": 0.68, "initial-state_shift_in_r²SCAN_eV": -0.83, "of_which_the_change_from_the_perfect_film_eV": -0.6, "shift_with_the_hole_eV": {"r²SCAN": -0.99, "LAK": -1.0, "HSE06": -1.02}}, {"line": "Zn 2p of atom 63", "is": "the nearest metal to an H on metal", "neighbours": "O at 1.95, 1.96 and 2.03 Å; H at 1.70 Å; nearest metal Zn at 2.68 Å", "from_the_defect_Å": 1.7, "in_the_perfect_film": "O at 1.92, 2.00, 2.01 and 2.05 Å; nearest metal Zn at 2.60 Å", "moved_from_there_Å": 0.81, "initial-state_shift_in_r²SCAN_eV": 0.81, "of_which_the_change_from_the_perfect_film_eV": 0.45, "shift_with_the_hole_eV": {"r²SCAN": 0.48, "LAK": 0.47, "HSE06": 0.49}}], "other_atoms_within_4_Å": {"columns": "the atom (and its neighbours), its distance from the defect in Å, its initial-state shift in r²SCAN, and the change in that from the perfect film, in eV", "rows": ["In 8 (5 O and 1 H, was 5 O) 1.91 -0.24 -0.15", "O 83 (Zn4, was Zn3) 2.50 -0.06 0.23", "Zn 36 (4 O) 2.51 0.12 -0.05", "O 108 (In2Zn2, was In2Zn) 2.69 -0.43 0.30", "O 80 (InZn3) 2.69 0.15 0.20", "O 92 (In2GaZn) 2.88 -0.30 0.08", "In 1 (5 O) 2.91 -0.10 0.14", "O 142 (In2Zn2) 2.93 -0.57 -0.20", "O 138 (InZn3) 3.02 -0.03 -0.30", "Zn 41 (4 O) 3.18 0.17 0.28", "O 75 (Zn4) 3.29 0.13 0.21", "O 98 (InGaZn, was InGaZn2) 3.41 0.16 0.20", "Zn 65 (4 O) 3.55 0.59 0.43", "Ga 17 (4 O) 3.56 -0.25 0.03", "Zn 31 (5 O) 3.70 -0.05 0.07", "Zn 64 (4 O) 3.75 -0.46 -0.18", "O 132 (GaZn3) 3.79 0.65 0.12", "Zn 26 (4 O) 3.95 -0.30 -0.42", "O 131 (Ga2Zn) 3.98 0.01 0.00", "O 125 (InZn3) 3.99 -0.36 -0.23"]}, "initial-state_shifts_in_r²SCAN_of_the_cell's_84_O": {"mean_change_from_the_perfect_film_of_the_12_within_4_Å_eV": 0.0, "greatest_eV": {"here": 1.37, "at_the_same_sites_in_the_perfect_film": 1.3}, "number_over_+0.8_eV": {"here": 3, "at_the_same_sites_in_the_perfect_film": 3}}, "rough_addition_to_the_shifts_beside_the_defect_if_it_were_alone,_with_no_background_or_free_carriers,_as_a_point_charge_in_the_film's_calculated_static_permittivity_eV": -0.22, "mean_seconds_for_one_hole_on_16_vCPUs,_with_the_last_two_starting_from_r²SCAN's_orbitals": {"the start in PBEsol": 186, "r²SCAN": 308, "LAK": 386, "HSE06": 2476}, "run_times": ["r²SCAN ground state, with core levels and field gradients, in VASP, 2 runs (156 to 157 atoms): 492 to 633 s each on 16 vCPUs (AMD EPYC, Intel Xeon).", "single points with a core hole in r²SCAN, then LAK, then HSE06, in VASP, 2 runs (157 atoms): 2,982 to 3,735 s each on 16 vCPUs (AMD EPYC).", "LAK ground state, with core levels and field gradients, in VASP (157 atoms): 480 s on 16 vCPUs (Intel Xeon).", "HSE06 ground state, with core levels and field gradients, in VASP (157 atoms): 2,062 s on 16 vCPUs (AMD EPYC)."]}